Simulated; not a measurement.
{"formula": "AcPt3Zn2", "space_group": "P6/mmm", "property": "electric field gradients and quadrupole couplings", "method": {"name": "r²SCAN", "program": "dft", "known_error": "These runs use's own PAW data, which differ from the ground state's."}, "notes": ["The gradients are for atoms at rest. Vzz is the tensor's principal value of largest size. A coupling is the size of eQVzz/h, for the isotope's tabulated quadrupole moment Q (Stone, IAEA, INDC(NDS)-0833, 2021).", "Spin–orbit coupling is left out, which can move the gradients at and beside Pt. In our tests it moved some heavy elements' by next to nothing, and Bi's in Bi₂Se₃ by over half.", "We haven't compared a gradient at Ac and Pt with measurement, so the known error doesn't cover it."], "caution": "Some of these results are doubtful; see the notes after them.", "structure": {"cell": {"a": 5.653, "c": 4.006}, "sites": [["Ac", "1a", 0, 0, 0], ["Pt", "3g", 0.5, 0, 0.5], ["Zn", "2c", "1/3", "2/3", 0]], "relaxed_in": "r²SCAN", "starting_structure": "a calculated one from the Alexandria database"}, "values": {"sites": {"Ac": {"Vzz_1e21_V_per_m2": 19.6, "asymmetry": 0.0}, "Pt": {"Vzz_1e21_V_per_m2": -19.8, "asymmetry": 0.0, "Vzz_axis": "at right angles to c"}, "Zn": {"Vzz_1e21_V_per_m2": -6.47, "asymmetry": 0.0, "isotope": "67Zn", "quadrupole_coupling_size_MHz": 19.1, "highest_NQR_line_MHz": 5.73}}}, "ground_state": {"method": "r²SCAN", "program": "dft", "energy_above_hull_meV_per_atom": 0, "magnetic_order": "none"}, "notes_on_the_results": {"notes": ["Among the atoms of Pt, Vzz lies along 3 different directions.", "By Löwdin's projections in the DFT code, Pt's d orbitals hold 9.14 electrons, and dxy + dx²−y² − (dxz + dyz)/2 − dz² is +0.09, with z along the axis of Vzz. These counts move charge from anions to cations, so they compare only between sites with like neighbours, and to about 0.03 electron. A positive imbalance makes Vzz more positive, but uneven p orbitals, which aren't counted, often outweigh it.", "The gradient at Pt is what is left of large parts that cancel.", "At Ac and Zn, a coarser mesh of k-points may change the gradient by up to a quarter, or by 0.04 × 10²¹ V/m² where it is small."]}, "run_times": {"this_property": ["r²SCAN single point with electric field gradients (6 atoms, 4,500 k-points): 48 s on 4 vCPUs (Intel Xeon).", "r²SCAN single point with electric field gradients on a coarser k-mesh as a check (6 atoms, 1,936 k-points): 24 s on 4 vCPUs (Intel Xeon).", "r²SCAN single point (6 atoms, 972 k-points): 40 s on 4 vCPUs (Intel Xeon).", "Together these used 7.5 vCPU-minutes."]}}